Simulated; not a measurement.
{"formula": "Pb6HgCl12", "space_group": "R-3", "property": "Bader charges", "method": {"name": "r²SCAN+rVV10, with Bader's analysis of the density", "program": "our DFT code", "known_error": "In our tests on over 100 crystals, our DFT code's and VASP's mean charges of an element differed by 0.01 e in the median, and by about 0.3 e at most, in perchlorates, where our DFT code's match a calculation with all the electrons."}, "notes": ["A Bader charge is not an oxidation state: in a salt it's usually smaller, and in an alloy it also counts how the atoms share the space.", "Our own script averages the atoms' charges, and gives any maximum of the density on a bond between two like atoms of a non-metal or metalloid to those atoms.", "The values leave out spin–orbit coupling.", "The remaining notes are on the crystal's structure and ground state.", "Without spin–orbit coupling, the gap in r²SCAN+rVV10 of a halide of Tl or Pb is typically about 10% too narrow.", "With spin–orbit coupling a gap in r²SCAN+rVV10 is usually too narrow, so it needn't be nearer the real one than the gap without."], "structure": {"cell": {"a": 14.578, "c": 9.378}, "sites": [["Pb", "18f", 0.0873, 0.5051, 0.3178], ["Hg", "3a", 0, 0, 0], ["Cl", "18f", 0.0339, 0.263, 0.9379], ["Cl", "18f", 0.066, 0.1921, 0.3425]], "relaxed_in": "r²SCAN+rVV10", "starting_structure": "a calculated one from the Alexandria database"}, "values": {"mean_charges_e": {"Pb": 1.35, "Hg": 0.02, "Cl": -0.67}, "mean_basin_volumes_Å3": {"Pb": 24.7, "Hg": 43.2, "Cl": 31.9}}, "ground_state": {"method": "r²SCAN+rVV10", "program": "our DFT code", "energy_above_hull_meV_per_atom": 110, "magnetic_order": "none"}, "run_times": {"this_property": ["Our DFT code, r²SCAN+rVV10 single point with Bader charges (19 atoms, 80 k-points): 20 s on 16 vCPUs (Intel Xeon)."]}}